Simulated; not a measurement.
{"material": "perovskite SrTiO₃ with 1 Ca for Sr and 1 Hf for Ti in 8 formula units, with its cations in a quasi-random order, stress-free", "wanted": "its permittivity, soft modes and gap, as a capacitor's dielectric", "series": ["perovskite SrTiO₃ with 1 M for Sr and 1 Hf for Ti in 8 formula units, with its cations in a quasi-random order, stress-free: M changes", "perovskite SrTiO₃ with 1 Ca for Sr and 1 M for Ti in 8 formula units, with its cations in a quasi-random order, stress-free: M changes", "perovskite SrTiO₃ with 1 Ca for Sr in 8 formula units, made neutral, with its cations in a quasi-random order, stress-free: what makes it neutral changes", "perovskite SrTiO₃ with n times 1 Ca for Sr and 1 Hf for Ti, with its cations in a quasi-random order, stress-free: the share changes", "perovskite ATiO₃ with 1 Ca for A and 1 Hf for Ti in 8 formula units, with its cations in a quasi-random order, stress-free: A changes"], "method": "Plane-wave PAW DFT in VASP 6.6.1 (a patched build, r10), at 0 K and without spin, in a neutral periodic cell, Sr₇CaTi₇HfO₂₄. It has a cutoff of 600 eV, mostly the GW potentials, a correction for Pulay stress, and 8 k-points, moved a quarter of a step off Γ. Its cations' order is the one in that cell whose pair correlations are nearest to a random alloy's. The learned potential PET-MAD searched for distortions from 34 shaken starts, and PBEsol relaxed its lowest 3 minima and went on from the lowest. Each functional relaxed the atoms and the lattice itself, and went on downhill wherever a vibration at Γ was unstable, alone or with a strain, whose stiffness was taken from the learned potential. So only distortions with this cell's period were tried. Force constants are by central differences: along all 117 directions in PBEsol, and along the soft and polar ones (21 in r²SCAN+rVV10 and 28 in the LDA) in the others, with PBEsol's between the rest. Optical permittivities and Born charges are by perturbation theory, which VASP doesn't have for meta-GGAs. So each permittivity that is labelled r²SCAN+rVV10 has that functional's structure and forces, but PBEsol's optical part and Born charges on that structure. For fields of 1 MV/cm, the atoms are relaxed at fixed strain under the field's forces on their zero-field Born charges, with the symmetry that the field leaves. Gaps are on a finer mesh through Γ. A hybrid's is for the r²SCAN+rVV10 structure, as PBEsol's gap there plus the hybrid's change from it on a coarse mesh. The dielectric-dependent hybrid is PBE0 with its share of exact exchange set to 1 over PBEsol's mean optical permittivity there.", "definitions": "Permittivities are relative and at fixed strain, for one domain with classical ions at 0 K, and have no part from moving walls, hopping defects or carriers. a, b and c are the conventional axes of the ideal perovskite structure, as this cell deforms them. Where it shears them, values along a, b and c are along the three perpendicular directions that lie nearest to them. A mean is a third of the trace. A numerical range is for every force constant being 0.1 eV/Å² stiffer or softer, and a permittivity is given as over a value where a direction that carries a dipole is too flat to resolve. The permittivity between two fields is the change in electric displacement over the change in field, each applied to the relaxed cell. An axis's soft mode is the lowest transverse vibration that gives at least a tenth of the ions' permittivity along it, or else the one that gives most. Where several give about a tenth, a slight change in the forces can change which that is. A negative frequency is an imaginary one. A polar distortion is one that allows a polarisation which the ions on their ideal sites wouldn't, and may be only a dopant's off-centring. Shifts are from the nearest ideal sites, less the anions' mean shift. Their polarisation has no part from the electrons, and includes that of the atoms that move around a dopant or vacancy, which isn't ferroelectricity. Space groups hold within 0.012 Å, and coordinations are Hoppe's effective ones. A cell's framework is the bonds of the cations on Ti's sites, up to 1.3 times each one's mean length. The cell counts as its phase while it keeps most of the ideal framework's bonds, gains few others, and keeps roughly its shape, so it may be tilted, distorted, or rebuilt around a dopant.", "known_errors": ["Against measurements, where the first method is judged by marks that were set beforehand. In these checks alone, a cell with any polar distortion counts as having a 1/ε of 0, since none of the measured crystals is ferroelectric.", "1/ε of titanates and KTaO₃ at room temperature, in r²SCAN+rVV10, PBEsol and the LDA: 5 values are off by a mean 46%, 61% and 32%, or with signs −43%, −61% and −12% (mark 20%). That misses. Scored again afterwards, with each polar cell's own permittivity: 5 values are off by a mean 36%, 42% and 32%, or with signs −33%, −41% and −12%.", "1/ε of rutile, titanates and BaZrO₃ under 50 K, in r²SCAN+rVV10, PBEsol and the LDA: 6 values are off by a mean 32%, 49% and 31%, or with signs −27%, −49% and −2.7% (mark 20%). That misses.", "1/ε between undoped oxides or their axes, in r²SCAN+rVV10, PBEsol and the LDA: 20 changes are off by 23%, 24% and 26% of their mean size (mark 50%); the sign is right in 20, 20 and 20 of 20 (mark 80%). That passes. Scored again afterwards, with each polar cell's own permittivity: 20 changes are off by 24%, 26% and 26% of their mean size; the sign is right in 20, 19 and 20 of 20.", "1/ε with doping or alloying, in rutile, perovskites and MgO, where Al in rutile has only a sign, in r²SCAN+rVV10, PBEsol and the LDA: 7 changes are off by 132%, 122% and 136% of their mean size (mark 50%); the sign is right in 8, 5 and 7 of 10 (mark 80%). That misses. Scored again afterwards, with each polar cell's own permittivity: 7 changes are off by 62%, 72% and 63% of their mean size; the sign is right in 8, 6 and 7 of 10.", "Whether a crystal, alloy or strained film is ferroelectric when cold, in r²SCAN+rVV10, PBEsol and the LDA: it's right in 17, 15 and 17 of 19 (mark 80%). That passes.", "SrTiO₃'s permittivity between ±1 MV/cm at room temperature, from a fit that is probably extrapolated, and which of two directions in rutile a field lowers more, in r²SCAN+rVV10, PBEsol and the LDA: 1 value is off by 39%, 54% and 17%, or with signs 39%, 54% and 17% (mark 30%); the sign is right in 1, 1 and 1 of 1 (mark 100%). That misses.", "Undoped oxides' soft modes at room temperature, in r²SCAN+rVV10, PBEsol and the LDA: 11 values are off by a mean 17%, 27% and 15%, or with signs −14%, −27% and −9% (mark 15%). That misses.", "Undoped oxides' lattice constants at room temperature, in r²SCAN+rVV10, PBEsol and the LDA: 12 values are off by a mean 0.2%, 0.3% and 1.2%, or with signs −0.2%, −0.3% and −1.2% (mark 0.5%). That passes.", "Undoped oxides' optical permittivity, which for the first method is PBEsol's on its structure, in r²SCAN+rVV10, PBEsol and the LDA: 7 values are off by a mean 15%, 16% and 15%, or with signs 15%, 16% and 15% (mark 10%). That misses.", "Undoped oxides' gaps, mostly optical ones, in HSE06, the dielectric-dependent hybrid, r²SCAN+rVV10, PBEsol and the LDA: 18 values are off by a mean 8%, 6%, 29%, 42% and 40%, or with signs −2.6%, 3.0%, −29%, −42% and −40% (mark 10%); 11 changes are off by 38%, 20%, 38%, 48% and 43% of their mean size (mark 50%); the sign is right in 10, 11, 10, 9 and 10 of 11 (mark 80%). That passes.", "Undoped SrTiO₃ is slightly ferroelectric here in r²SCAN+rVV10 and PBEsol, but not in the LDA, so a change that undoes this can raise its permittivity. The real crystal isn't polar even when cold, because of its ions' quantum motion, which is left out here.", "A ferroelectric cell's permittivity is that of one frozen domain. So a dopant or strain that makes it more polar can lower it here, and yet raise it at room temperature, by bringing the Curie point nearer. No such permittivity has a check against measurements.", "A finer k-mesh moved a soft mode's force constant by up to 0.1 eV/Å² in rutile, anatase and SrTiO₃, which is about 3% of a permittivity of 100, and 30% of one of 1,000. Equivalent axes can differ by as much. Four cases were repeated whole on finer meshes, which moved their gaps by under 1%.", "In the first 63 repeats in Quantum ESPRESSO, with other potentials, PBEsol's 1/ε differed by a median 3%. Soft crystals differed more: KTaO₃'s permittivity was about 330 here and 2,500 there, and BaO's 109 and 75.", "A doped cell is one arrangement, and not an average over them. So the arrangement, and the cell's shape, can decide the sign of a change, and of a trend with the share.", "The learned potential slightly favours polar forms. Of the first 135 cells that were searched again from another seed, two ended lower, by 1 and 4 meV per formula unit. "], "doubts": ["Some of these results are doubtful; see the notes after them."], "static_permittivity_along_a_b_c": {"r²SCAN+rVV10": [87.1, 161, 124], "PBEsol": [79.0, 142, 100], "LDA": [101, 740, 189]}, "mean_static_permittivity": {"r²SCAN+rVV10": 124, "PBEsol": 107, "LDA": 342}, "principal_static_permittivities": {"r²SCAN+rVV10": [79.3, 127, 166], "PBEsol": [73.2, 103, 145], "LDA": [100, 179, 750]}, "optical_permittivity_along_a_b_c": {"PBEsol on the r²SCAN+rVV10 structure": [5.76, 5.87, 5.82], "PBEsol": [5.72, 5.83, 5.76], "LDA": [5.87, 6.0, 5.93]}, "along b (the most polarisable axis in PBEsol)": {"static_permittivity's_numerical_range": {"r²SCAN+rVV10": [146, 187], "PBEsol": [126, 178], "LDA": [469, 2210]}, "permittivity_between_fields_of_±1_MV_per_cm": {"r²SCAN+rVV10": 192, "PBEsol": 203, "LDA": 181}, "polarisation_gained_in_each_field_uC_per_cm2": {"r²SCAN+rVV10": [8.34, 25.55], "PBEsol": [8.26, 27.5], "LDA": [11.79, 20.14]}, "energy_stored_in_each_field_J_per_cm3": {"r²SCAN+rVV10": [3.57, 6.18], "PBEsol": [3.68, 7.02], "LDA": [4.46, 6.18]}}, "soft_mode_along_a_b_c_per_cm": {"r²SCAN+rVV10": [69, 83, 100], "PBEsol": [74, 48, 186], "LDA": [150, 35, 76]}, "its_share_of_the_ions'_permittivity": {"r²SCAN+rVV10": [0.12, 0.26, 0.08], "PBEsol": [0.1, 0.1, 0.12], "LDA": [0.14, 0.89, 0.21]}, "the_cell's_lowest_and_highest_optical_vibration_per_cm": {"PBEsol": [48, 830]}, "gap_eV": {"r²SCAN+rVV10": 2.6, "PBEsol": 2.26, "LDA": 2.14, "HSE06": 3.73, "dielectric-dependent hybrid": 3.76}, "dielectric-dependent_hybrid's_share_of_exact_exchange": 0.172, "space_group": {"r²SCAN+rVV10": "P1, with a polar distortion", "PBEsol": "P1, with a polar distortion", "LDA": "P1, with a polar distortion"}, "a_b_c_A": {"r²SCAN+rVV10": [3.917, 3.915, 3.912], "PBEsol": [3.913, 3.909, 3.907], "LDA": [3.871, 3.875, 3.866]}, "angles_deg": {"r²SCAN+rVV10": [89.9, 90.0, 90.0], "PBEsol": [89.9, 90.0, 90.0], "LDA": [89.9, 90.1, 89.9]}, "volume_per_formula_unit_A3": {"r²SCAN+rVV10": 60.0, "PBEsol": 59.78, "LDA": 57.98}, "mean_polar_shift_of_Ti_along_a_b_c_A": {"r²SCAN+rVV10": [-0.074, 0.044, -0.057], "PBEsol": [-0.082, 0.052, -0.069], "LDA": [-0.061, 0.022, -0.042]}, "polarisation_of_the_ions'_shifts_by_formal_charges_uC_per_cm2": {"r²SCAN+rVV10": 14.6, "PBEsol": 17.3, "LDA": 11.5}, "mean_angle_at_the_anions_that_join_octahedra_deg": {"r²SCAN+rVV10": 166.5, "PBEsol": 165.2, "LDA": 164.9}, "what_explains_them_in_r²SCAN+rVV10": {"by_element": {"Sr": {"mean_bond_A": 2.713, "shortest_bond_A": 2.519, "coordination": 10.6, "largest_shift_A": 0.11, "mean_PBEsol_born_charge_along_a_b_c_e": [2.55, 2.54, 2.53]}, "Ca": {"mean_bond_A": 2.612, "shortest_bond_A": 2.411, "coordination": 9.1, "largest_shift_A": 0.22, "mean_PBEsol_born_charge_along_a_b_c_e": [2.38, 2.66, 2.55]}, "Ti": {"mean_bond_A": 1.948, "shortest_bond_A": 1.873, "coordination": 5.8, "largest_shift_A": 0.13, "mean_PBEsol_born_charge_along_a_b_c_e": [6.56, 6.78, 6.7]}, "Hf": {"mean_bond_A": 2.049, "shortest_bond_A": 2.03, "coordination": 6.0, "largest_shift_A": 0.04, "mean_PBEsol_born_charge_along_a_b_c_e": [6.4, 6.51, 6.46]}, "O": {"largest_shift_A": 0.44, "mean_PBEsol_born_charge_along_a_b_c_e": [-3.02, -3.1, -3.07]}}, "framework's_bonds": {"ideal": 48, "lost": 0, "new": 0}, "valence_edge": {"over_the_mean_potential_at_the_oxygen_cores_eV": 122.05, "elements'_shares": {"O": 0.98}}, "conduction_edge": {"over_the_mean_potential_at_the_oxygen_cores_eV": 124.65, "elements'_shares": {"Ti": 0.92, "O": 0.05}}}, "changes": {"from": "perovskite SrTiO₃, stress-free", "1000 over the mean static permittivity": {"r²SCAN+rVV10": 6.6, "PBEsol": 6.2, "LDA": 1.4, "methods_agree_on_the_sign": "yes"}, "the permittivity between fields of ±1 MV/cm along the most polarisable axis": {"r²SCAN+rVV10": -47.0, "PBEsol": -64.0, "LDA": -14.0, "methods_agree_on_the_sign": "yes"}, "the gap, in eV": {"r²SCAN+rVV10": 0.22, "PBEsol": 0.14, "LDA": 0.16, "HSE06": 0.24, "dielectric-dependent hybrid": 0.34, "methods_agree_on_the_sign": "yes"}}, "r²SCAN+rVV10_structure": {"cell_A": [[7.835, 0.003, -0.001], [0.003, 7.83, 0.004], [-0.001, 0.004, 7.824]], "fractional_positions": {"Sr": "0.9972 0.0016 0.9933; 0.9954 0.4915 0.9930; 0.9909 0.5018 0.5031; 0.5044 0.0056 0.9937; 0.5000 0.0106 0.4996; 0.4984 0.4954 0.9911; 0.4976 0.5031 0.5011", "Ca": "0.9797 0.0126 0.5003", "Ti": "0.2402 0.2471 0.2449; 0.2434 0.2525 0.7424; 0.2414 0.7582 0.7476; 0.7433 0.2562 0.2476; 0.7464 0.2521 0.7464; 0.7507 0.7562 0.2435; 0.7420 0.7532 0.7435", "Hf": "0.2489 0.7508 0.2516", "O": "0.2605 0.2679 0.0021; 0.0020 0.2175 0.2412; 0.2858 0.0066 0.2298; 0.2338 0.2195 0.5034; 0.0011 0.2448 0.7626; 0.2559 0.9982 0.7741; 0.2187 0.7263 0.9937; 0.9944 0.7847 0.2939; 0.2251 0.4902 0.2759; 0.2918 0.7645 0.5101; 0.0035 0.7585 0.7160; 0.2496 0.4953 0.7306; 0.7406 0.2448 0.0008; 0.5052 0.2752 0.2659; 0.7261 0.9989 0.2562; 0.7685 0.2486 0.5017; 0.5030 0.2503 0.7376; 0.7528 0.9997 0.7447; 0.7853 0.7541 0.0032; 0.5105 0.7201 0.2226; 0.7819 0.4969 0.2481; 0.7215 0.7431 0.5043; 0.5064 0.7477 0.7837; 0.7561 0.4982 0.7552"}}, "notes_on_the_results": {"doubts": ["In the LDA a vibration that carries a dipole is so soft that the static permittivity along b (the most polarisable axis in PBEsol) is uncertain by more than 20%.", "The functionals differ more than twofold on the static permittivity along b (the most polarisable axis in PBEsol).", "In r²SCAN+rVV10, PBEsol and the LDA a field of 1 MV/cm seems to switch the cell to another polarisation or form, which may even lie slightly lower, so the permittivity between the fields includes that jump, and may not be reversible.", "In r²SCAN+rVV10, PBEsol and the LDA the cell is polar, so its permittivity may be a frozen ferroelectric's, and far from that at room temperature."]}, "run_times": ["a search with the learned potential PET-MAD, 3 runs (20 to 40 atoms): 56 to 322 s each on 16 vCPUs (AMD EPYC, Intel Xeon).", "PBEsol relaxation in VASP, 4 runs (40 atoms): 252 to 483 s each on 32 vCPUs (AMD EPYC, Intel Xeon).", "PBEsol forces on displaced atoms in VASP, 13 runs (40 atoms): 1,353 to 2,590 s each on 32 vCPUs (AMD EPYC, Intel Xeon).", "r²SCAN+rVV10 relaxation in VASP (40 atoms): 1,429 s on 32 vCPUs (AMD EPYC).", "PBEsol permittivity and Born charges by perturbation theory in VASP, 2 runs (40 atoms): 1,644 to 1,785 s each on 32 vCPUs (AMD EPYC, Intel Xeon).", "r²SCAN+rVV10 forces on displaced atoms in VASP, 9 runs (40 atoms): 813 to 1,435 s each on 32 vCPUs (AMD EPYC, Intel Xeon).", "r²SCAN+rVV10 relaxation under constant forces in VASP, 6 runs (40 atoms): 736 to 1,735 s each on 32 vCPUs (AMD EPYC, Intel Xeon).", "r²SCAN+rVV10 levels on a fine mesh in VASP (40 atoms): 945 s on 32 vCPUs (AMD EPYC).", "PBEsol relaxation under constant forces in VASP, 2 runs (40 atoms): 541 to 828 s each on 32 vCPUs (AMD EPYC, Intel Xeon).", "PBEsol levels on a fine mesh in VASP, 2 runs (40 atoms): 588 to 642 s each on 32 vCPUs (AMD EPYC).", "LDA relaxation in VASP (40 atoms): 566 s on 32 vCPUs (AMD EPYC).", "LDA forces on displaced atoms in VASP, 8 runs (40 atoms): 161 to 1,132 s each on 32 vCPUs (AMD EPYC, Intel Xeon).", "LDA permittivity and Born charges by perturbation theory in VASP (40 atoms): 1,314 s on 32 vCPUs (AMD EPYC).", "LDA relaxation under constant forces in VASP, 3 runs (40 atoms): 664 to 1,211 s each on 32 vCPUs (AMD EPYC, Intel Xeon).", "LDA levels on a fine mesh in VASP (40 atoms): 383 s on 32 vCPUs (Intel Xeon).", "HSE06 single point in VASP, 3 runs (20 to 40 atoms): 371 to 1,439 s each on 32 vCPUs (AMD EPYC).", "dielectric-dependent hybrid single point in VASP (40 atoms): 1,628 s on 32 vCPUs (AMD EPYC).", "PBEsol relaxation in VASP, 4 runs (20 atoms): 111 to 316 s each on 16 vCPUs (AMD EPYC).", "PBEsol forces on displaced atoms in VASP, 4 runs (20 atoms): 459 to 1,289 s each on 16 vCPUs (AMD EPYC, Intel Xeon).", "r²SCAN+rVV10 relaxation in VASP, 3 runs (20 atoms): 293 to 1,237 s each on 16 vCPUs (AMD EPYC).", "PBEsol permittivity and Born charges by perturbation theory in VASP, 2 runs (20 atoms): 519 to 1,308 s each on 16 vCPUs (AMD EPYC).", "r²SCAN+rVV10 forces on displaced atoms in VASP, 5 runs (20 atoms): 593 to 840 s each on 16 vCPUs (AMD EPYC).", "LDA relaxation in VASP, 2 runs (20 atoms): 231 to 856 s each on 16 vCPUs (AMD EPYC).", "LDA forces on displaced atoms in VASP, 4 runs (20 atoms): 135 to 367 s each on 16 vCPUs (AMD EPYC).", "PBEsol levels on a fine mesh in VASP, 2 runs (20 atoms): 176 to 204 s each on 16 vCPUs (AMD EPYC)."]}